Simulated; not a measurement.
{"formula": "KAmHP3O10", "space_group": "P-1", "property": "Bader charges", "method": {"name": "r²SCAN, with Bader's analysis of the density", "program": "our DFT code", "known_error": "In our tests on over 100 crystals, our DFT code's and VASP's mean charges of an element differed by 0.01 e in the median, and by about 0.3 e at most, in perchlorates, where our DFT code's match a calculation with all the electrons."}, "notes": ["Sites are numbered by element in the order of the structure's list, and are given only where an element's atoms differ by 0.05 e or more.", "A Bader charge is not an oxidation state: in a salt it's usually smaller, and in an alloy it also counts how the atoms share the space.", "Our own script averages the atoms' charges, and gives any maximum of the density on a bond between two like atoms of a non-metal or metalloid to those atoms.", "The values leave out spin–orbit coupling.", "The remaining notes are on the crystal's structure and ground state.", "Nearly all the compounds of Am from which the hull is built are copies of like elements' compounds, so a missing competing phase is likelier than usual.", "A partly filled 5f shell has several states in r²SCAN, and a calculation can end in one that is up to 0.1 eV per atom above the lowest, with another gap and another ranking of the magnetic orders. In our tests against measurement, r²SCAN bound trivalent americium too weakly, by about 0.8 eV for each Am atom, and tetravalent by 0.4. So it can make americium divalent where it really isn't.", "The ground state's moments on americium are the spins alone, without the orbital moments that spin–orbit coupling brings. In trivalent americium, the usual kind, the orbital moment cancels the spin, so americium may really have no moment.", "r²SCAN puts the filled 5f levels of americium too high and the empty ones too low, so the real gap may be much wider than r²SCAN's, as it was by 1.5 to 2 eV in our tests of three dioxides.", "The ground state's two gaps alone don't show whether spin–orbit coupling has inverted the bands.", "With spin–orbit coupling a gap in r²SCAN is usually too narrow, unless the bands are inverted, so it needn't be nearer the real one than the gap without.", "r²SCAN can choose the wrong magnetic order, or give one to a crystal that really has none."], "caution": "The crystal's structure or ground state is in some doubt; see the notes after the results.", "values": {"mean_charges_e": {"K": 0.91, "Am": 2.29, "H": 0.67, "P": 3.87, "O": -1.55}, "charges_of_unlike_sites_e": {"O1": -1.54, "O2": -1.54, "O3": -1.53, "O4": -1.55, "O5": -1.48, "O6": -1.61, "O7": -1.61, "O8": -1.54, "O9": -1.54, "O10": -1.55}, "mean_basin_volumes_Å3": {"K": 21.0, "Am": 17.1, "H": 1.4, "P": 2.9, "O": 16.4}}, "structure": {"cell": {"a": 7.009, "b": 7.829, "c": 8.57, "alpha": 73.45, "beta": 73.49, "gamma": 82.84}, "sites": [["K", "2i", 0.2086, 0.2222, 0.0381], ["Am", "2i", 0.2209, 0.1321, 0.5146], ["H", "2i", 0.3145, 0.6961, 0.0797], ["P", "2i", 0.1487, 0.54, 0.6399], ["P", "2i", 0.3293, 0.7292, 0.8158], ["P", "2i", 0.3324, 0.8069, 0.3404], ["O", "2i", 0.0399, 0.3478, 0.3328], ["O", "2i", 0.1396, 0.9255, 0.3676], ["O", "2i", 0.1368, 0.3423, 0.6779], ["O", "2i", 0.1947, 0.888, 0.7631], ["O", "2i", 0.2579, 0.6412, 0.0094], ["O", "2i", 0.2766, 0.6038, 0.4492], ["O", "2i", 0.2857, 0.5667, 0.7504], ["O", "2i", 0.4189, 0.7972, 0.1624], ["O", "2i", 0.4509, 0.2451, 0.2413], ["O", "2i", 0.4671, 0.8654, 0.425]], "relaxed_in": "r²SCAN", "starting_structure": "a guess, made by putting other elements into another crystal's structure, with its cell estimated from like compounds, by learned potentials and a fit to DFT's volumes"}, "ground_state": {"method": "r²SCAN", "program": "our DFT code", "energy_above_hull_meV_per_atom": 0, "magnetic_order": "ferromagnetic", "kind_of_order_is_decided_in_this_method": false}, "notes_on_the_results": {"notes": ["The remaining notes are on the crystal's structure and ground state.", "The magnetic order is undecided, since the lowest states are too close to rank with confidence.", "The magnetic order is in doubt, since the runs that ranked the orders may have filled the orbitals differently."]}, "run_times": {"this_property": ["Our DFT code, r²SCAN single point with Bader charges (32 atoms, 100 k-points, spin-polarised): 24 min on 16 vCPUs (Intel Xeon)."]}}